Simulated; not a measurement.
{"formula": "Ta6WFe", "space_group": "I4/mmm", "property": "Bader charges", "method": {"name": "r²SCAN, with Bader's analysis of the density", "program": "our DFT code", "known_error": "In our tests on over 100 crystals, our DFT code's and VASP's mean charges of an element differed by 0.01 e in the median, and by about 0.3 e at most, in perchlorates, where our DFT code's match a calculation with all the electrons."}, "notes": ["Sites are numbered by element in the order of the structure's list, and are given only where an element's atoms differ by 0.05 e or more.", "A Bader charge is not an oxidation state: in a salt it's usually smaller, and in an alloy it also counts how the atoms share the space.", "Our own script averages the atoms' charges, and gives any maximum of the density on a bond between two like atoms of a non-metal or metalloid to those atoms.", "Electrons between the atoms, as in an electride, count as an atom's unless the density has a maximum there.", "The values leave out spin–orbit coupling.", "The remaining notes are on the crystal's structure and ground state.", "r²SCAN puts the magnetic metals Cr, Fe and Co too low in energy beside many of their compounds, so one that has been made can seem unstable, most of all where that element is among its competing phases.", "r²SCAN can give a metal moments that are too large, or that the real one lacks, and can choose the wrong order."], "caution": "The crystal's structure or ground state is in some doubt; see the notes after the results.", "values": {"mean_charges_e": {"Ta": 0.25, "W": -0.94, "Fe": -0.58}, "charges_of_unlike_sites_e": {"Ta1": 0.02, "Ta2": 0.37}, "mean_basin_volumes_Å3": {"Ta": 16.8, "W": 19.5, "Fe": 14.5}}, "structure": {"cell": {"a": 4.521, "c": 13.215}, "sites": [["Ta", "4e", 0, 0, 0.2487], ["Ta", "8g", 0, 0.5, 0.1182], ["W", "2a", 0, 0, 0], ["Fe", "2b", 0, 0, 0.5]], "relaxed_in": "r²SCAN", "starting_structure": "a guess, made by putting other elements into a known structure and scaling its cell"}, "ground_state": {"method": "r²SCAN", "program": "our DFT code", "energy_above_hull_meV_per_atom": 44, "magnetic_order": "antiferromagnetic", "kind_of_order_is_decided_in_this_method": false}, "notes_on_the_results": {"notes": ["The remaining notes are on the crystal's structure and ground state.", "The magnetic order is undecided, since the lowest states are too close to rank with confidence."]}, "run_times": {"this_property": ["Our DFT code, r²SCAN single point with Bader charges (16 atoms, 400 k-points, spin-polarised): 83 s on 16 vCPUs (AMD EPYC)."]}}